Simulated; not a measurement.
{"formula": "GeV4Se4S4", "space_group": "F-43m", "property": "orbital make-up of the electronic states", "method": {"name": "r²SCAN, with Löwdin's projections of the states", "program": "our DFT code", "known_error": "In our tests on 61 crystals, our DFT code and VASP agreed within 0.05 eV on a centre and 1 point on a share nine times in ten, but another choice of orbitals often changes a share by 10 to 60% of itself, and typically moves a centre by 0.1 eV, or by 0.3 for an early metal's d and 0.7 for a metal's p."}, "notes": ["Our DFT code projects the states on free atoms' orbitals, made orthogonal by Löwdin's method, and our own script averages over energy, so counts and shares are approximate.", "A shell's centre is the mean energy of the middle 80% of its filled states, over all its element's atoms, and its marks are the means around their 10% and 90% points. Its count includes its share of the bonds, so a formally empty shell has one too.", "Energies are from the valence-band top, and states are counted down to −17 eV. A shell may have gaps between its marks, so its centre is a mean and needn't be a level. Weight in a distant band can pull a mark far out, and the centre too.", "The shares of the highest filled and the lowest empty state are means over any states that are degenerate with them. Those within 0.3 eV can differ, since a flatter band nearby can outweigh that state.", "The rest of the states lies in shells that aren't named, such as most elements' outer s, or in no orbital, as between the atoms. Most metals' empty p shells aren't projected on, so their neighbours' counts and shares take in part of that weight.", "These states are calculated without spin–orbit coupling, which would split Se 4p.", "The remaining notes are on the crystal's structure and ground state.", "r²SCAN can choose the wrong magnetic order, or give one to a crystal that really has none."], "caution": "The crystal's structure or ground state is in some doubt; see the notes after the results.", "structure": {"cell": {"a": 10.149}, "sites": [["Ge", "4a", 0, 0, 0], ["V", "16e", 0.3968, 0.3968, 0.3968], ["Se", "16e", 0.1358, 0.1358, 0.1358], ["S", "16e", 0.6225, 0.6225, 0.6225]], "relaxed_in": "r²SCAN", "starting_structure": "a calculated one from the Open Quantum Materials Database"}, "values": {"filled_shells": {"Ge 4s": {"electrons_per_atom": 1.3, "centre_eV": -10.05, "lower_mark_eV": -14.7, "upper_mark_eV": -5.7}, "Ge 4p": {"electrons_per_atom": 2.2, "centre_eV": null, "lower_mark_eV": null, "upper_mark_eV": -2.2}, "V 3d": {"electrons_per_atom": 3.8, "centre_eV": -1.9, "lower_mark_eV": -5.4, "upper_mark_eV": -0.1}, "Se 4p": {"electrons_per_atom": 4.5, "centre_eV": -3.29, "lower_mark_eV": -6.1, "upper_mark_eV": -1.6}, "S 3p": {"electrons_per_atom": 4.5, "centre_eV": -3.32, "lower_mark_eV": -4.8, "upper_mark_eV": -1.6}}, "shares_within_0.3_eV_of_the_valence_band_top_percent": {"V 3d": 81, "S 3p": 11, "Se 4p": 5, "Ge 4p": 1, "the rest": 3}, "shares_within_0.3_eV_of_the_conduction_band_bottom_percent": {"V 3d": 73, "S 3p": 14, "Se 4p": 5, "Ge 4s": 2, "Ge 4p": 1, "the rest": 4}, "shares_of_the_highest_filled_state_percent": {"V 3d": 77, "S 3p": 11, "Se 4p": 8, "Ge 4p": 1, "the rest": 2}, "shares_of_the_lowest_empty_state_percent": {"V 3d": 78, "S 3p": 12, "Ge 4p": 4, "Se 4p": 2, "the rest": 4}}, "ground_state": {"method": "r²SCAN", "program": "our DFT code", "energy_above_hull_meV_per_atom": 9, "magnetic_order": "antiferromagnetic", "kind_of_order_is_decided_in_this_method": false}, "notes_on_the_results": {"notes": ["Part of Ge 4p lies far down, among the s bands, which pull its lower mark down to −13.5 eV, and can pull its centre too, which comes out at −6.11 eV, so neither is given as a value.", "The remaining notes are on the crystal's structure and ground state.", "The magnetic order is undecided, since the states that were compared may fill their orbitals differently.", "In its magnetic order, a distortion strains the crystal by up to 1.0% and shifts atoms by up to 0.02 Å, which is averaged out in the structure that is given.", "Calculated moments can open a gap as narrow as this crystal's in one that is really a metal, as r²SCAN's do in TaSe₂, though a real gap may also be wider."]}, "run_times": {"this_property": ["Our DFT code, r²SCAN single point with density of states (26 atoms, 48 k-points, 384-point k-mesh for the density of states, spin-polarised): 3.8 min on 16 vCPUs (AMD EPYC)."]}}